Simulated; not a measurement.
{"series": "on several surfaces: Ru(EtCp)₂ dissociates at its bond to EtCp", "what_changes": "the surface", "about": "These values are gathered from the members' own records, and the series may have further members that aren't given here. A pair of members is compared in the methods that have both. The methods disagree on it if two put it in opposite orders, each by more than any stated margin, and it's otherwise too close to tell if one is within that margin. Signs are counted likewise. A percentage is null where the mean size is within the margin. Agreement between methods doesn't show that they're right.", "quantities": [{"quantity": "the largest rise on the whole way from the reactants to the products, any desorption included, in eV", "methods_and_checks": ["Plane-wave PAW DFT on slabs in the DFT code, with no zero-point terms. A learned potential proposed the structures, r²SCAN+rVV10 converged them, and any other method is a single point on those. This sort of step missed our check against measurements. Against 10 barriers from the gas to the dissociation of H₂, CH₄ and NH₃ on elemental metals, derived from experiments, r²SCAN+rVV10 was off by 0.34 eV on average (55% of their mean size), and too low in 9. Of 24 differences over 0.3 eV between those cases, r²SCAN+rVV10 had the right sign in 24, and was off by 0.26 eV (35%) on average. Most of the references are for a rigid face, where ours relaxes. That of H₂ on Ru is on the way in from the gas, where ours is a later saddle. No precursor was checked. RPBE has no dispersion term, so can put a state that dispersion binds, as it does a large adsorbed molecule, far too high. The methods' agreement is therefore also counted without it."], "members": [{"member": "Ir(111), with a quarter layer of O in fcc hollows (2×2)", "note": "Its own record lists a doubt. One of its bonds parts where no saddle was located, so its value may be too low.", "r²SCAN+rVV10": 1.02, "rev-vdW-DF2": 1.01, "RPBE": 1.81}, {"member": "Ru(0001), with a quarter layer of O in hcp hollows (2×2)", "r²SCAN+rVV10": 1.07, "rev-vdW-DF2": 1.07, "RPBE": 2.21}, {"member": "bare Ir(111)", "note": "Its value was withheld."}, {"member": "bare Ru(0001)", "note": "Its value was withheld."}], "agreement": {"margin": 0.03, "all methods but RPBE": {"on_each_member's_sign": {"agree": 2, "disagree": 0}, "on_each_pair's_order": {"agree": 1, "disagree": 0}}, "all methods": {"on_each_member's_sign": {"agree": 2, "disagree": 0}, "on_each_pair's_order": {"agree": 1, "disagree": 0}}, "rev-vdW-DF2 against r²SCAN+rVV10": {"on_each_member's_sign": {"agree": 2, "disagree": 0}, "on_each_pair's_order": {"agree": 1, "disagree": 0}, "mean_difference": -0.005, "mean_absolute_difference_as_percent_of_the_mean_size": 0.5, "mean_absolute_difference_in_changes_between_members_as_percent_of_their_mean_size": 20.0}, "RPBE against r²SCAN+rVV10": {"on_each_member's_sign": {"agree": 2, "disagree": 0}, "on_each_pair's_order": {"agree": 1, "disagree": 0}, "mean_difference": 0.965, "mean_absolute_difference_as_percent_of_the_mean_size": 92.3, "mean_absolute_difference_in_changes_between_members_as_percent_of_their_mean_size": 700.0}}}, {"quantity": "the saddle's energy from the gas, in eV"}, {"quantity": "the adsorption energy, in eV", "methods_and_checks": ["Plane-wave PAW DFT on slabs in the DFT code, with no zero-point terms. A learned potential proposed the structures, r²SCAN+rVV10 converged them, and any other method is a single point on those. This sort of step missed our check against measurements. Against 10 barriers from the gas to the dissociation of H₂, CH₄ and NH₃ on elemental metals, derived from experiments, r²SCAN+rVV10 was off by 0.34 eV on average (55% of their mean size), and too low in 9. Of 24 differences over 0.3 eV between those cases, r²SCAN+rVV10 had the right sign in 24, and was off by 0.26 eV (35%) on average. Most of the references are for a rigid face, where ours relaxes. That of H₂ on Ru is on the way in from the gas, where ours is a later saddle. No precursor was checked. RPBE has no dispersion term, so can put a state that dispersion binds, as it does a large adsorbed molecule, far too high. The methods' agreement is therefore also counted without it."], "members": [{"member": "Ir(111), with a quarter layer of O in fcc hollows (2×2)", "note": "Its own record lists a doubt.", "r²SCAN+rVV10": -1.7, "rev-vdW-DF2": -1.38, "RPBE": 0.48}, {"member": "Ru(0001), with a quarter layer of O in hcp hollows (2×2)", "r²SCAN+rVV10": -1.56, "rev-vdW-DF2": -1.25, "RPBE": 0.52}, {"member": "bare Ir(111)", "note": "Its value was withheld."}], "agreement": {"margin": 0.03, "all methods but RPBE": {"on_each_member's_sign": {"agree": 2, "disagree": 0}, "on_each_pair's_order": {"agree": 1, "disagree": 0}}, "all methods": {"on_each_member's_sign": {"agree": 0, "disagree": 2}, "on_each_pair's_order": {"agree": 1, "disagree": 0}}, "rev-vdW-DF2 against r²SCAN+rVV10": {"on_each_member's_sign": {"agree": 2, "disagree": 0}, "on_each_pair's_order": {"agree": 1, "disagree": 0}, "mean_difference": 0.315, "mean_absolute_difference_as_percent_of_the_mean_size": 19.3, "mean_absolute_difference_in_changes_between_members_as_percent_of_their_mean_size": 7.1}, "RPBE against r²SCAN+rVV10": {"on_each_member's_sign": {"agree": 0, "disagree": 2}, "on_each_pair's_order": {"agree": 1, "disagree": 0}, "mean_difference": 2.13, "mean_absolute_difference_as_percent_of_the_mean_size": 130.7, "mean_absolute_difference_in_changes_between_members_as_percent_of_their_mean_size": 71.4}}}, {"quantity": "the reaction energy, in eV", "methods_and_checks": ["Plane-wave PAW DFT on slabs in the DFT code, with no zero-point terms. A learned potential proposed the structures, r²SCAN+rVV10 converged them, and any other method is a single point on those. This sort of step missed our check against measurements. Against 10 barriers from the gas to the dissociation of H₂, CH₄ and NH₃ on elemental metals, derived from experiments, r²SCAN+rVV10 was off by 0.34 eV on average (55% of their mean size), and too low in 9. Of 24 differences over 0.3 eV between those cases, r²SCAN+rVV10 had the right sign in 24, and was off by 0.26 eV (35%) on average. Most of the references are for a rigid face, where ours relaxes. That of H₂ on Ru is on the way in from the gas, where ours is a later saddle. No precursor was checked. RPBE has no dispersion term, so can put a state that dispersion binds, as it does a large adsorbed molecule, far too high. The methods' agreement is therefore also counted without it."], "members": [{"member": "Ir(111), with a quarter layer of O in fcc hollows (2×2)", "note": "Its own record lists a doubt.", "r²SCAN+rVV10": -1.9, "rev-vdW-DF2": -1.52, "RPBE": 1.2}, {"member": "Ru(0001), with a quarter layer of O in hcp hollows (2×2)", "r²SCAN+rVV10": -1.89, "rev-vdW-DF2": -1.47, "RPBE": 1.61}, {"member": "bare Ir(111)", "note": "Its own record lists a doubt. Its path starts with a bond already parted, so its barrier may be only a later part's.", "r²SCAN+rVV10": -3.51, "rev-vdW-DF2": -2.9, "RPBE": 0.12}, {"member": "bare Ru(0001)", "note": "Its own record lists a doubt.", "r²SCAN+rVV10": -3.94, "rev-vdW-DF2": -3.42, "RPBE": -0.36}], "agreement": {"margin": 0.03, "all methods but RPBE": {"on_each_member's_sign": {"agree": 4, "disagree": 0}, "on_each_pair's_order": {"agree": 5, "disagree": 0, "too_close_to_tell": 1}}, "all methods": {"on_each_member's_sign": {"agree": 1, "disagree": 3}, "on_each_pair's_order": {"agree": 5, "disagree": 0, "too_close_to_tell": 1}}, "rev-vdW-DF2 against r²SCAN+rVV10": {"on_each_member's_sign": {"agree": 4, "disagree": 0}, "on_each_pair's_order": {"agree": 5, "disagree": 0, "too_close_to_tell": 1}, "mean_difference": 0.482, "mean_absolute_difference_as_percent_of_the_mean_size": 17.2, "mean_absolute_difference_in_changes_between_members_as_percent_of_their_mean_size": 10.2}, "RPBE against r²SCAN+rVV10": {"on_each_member's_sign": {"agree": 1, "disagree": 3}, "on_each_pair's_order": {"agree": 5, "disagree": 0, "too_close_to_tell": 1}, "mean_difference": 3.45, "mean_absolute_difference_as_percent_of_the_mean_size": 122.9, "mean_absolute_difference_in_changes_between_members_as_percent_of_their_mean_size": 21.5}}}]}